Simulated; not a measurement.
{"formula": "Sc2AgSi3", "space_group": "Fmmm", "property": "orbital make-up of the electronic states", "method": {"name": "r²SCAN, with Löwdin's projections of the states", "program": "our DFT code", "known_error": "In our tests on 61 crystals, our DFT code and VASP agreed within 0.05 eV on a centre and 1 point on a share nine times in ten, but another choice of orbitals often changes a share by 10 to 60% of itself, and typically moves a centre by 0.1 eV, or by 0.3 for an early metal's d and 0.7 for a metal's p."}, "notes": ["Our DFT code projects the states on free atoms' orbitals, made orthogonal by Löwdin's method, and our own script averages over energy, so counts and shares are approximate.", "A shell's centre is the mean energy of the middle 80% of its filled states, over all its element's atoms, and its marks are the means around their 10% and 90% points. Its count includes its share of the bonds, so a formally empty shell has one too.", "Energies are from the Fermi level, and states are counted down to −12 eV, or −17 for Sc 3d and Si 3p. A shell may have gaps between its marks, so its centre is a mean and needn't be a level. Weight in a distant band can pull a mark far out, and the centre too.", "Densities of states are of both spins, and are converged to about 5%, except beside narrow peaks and in dips. Those at the Fermi level are averaged over about 0.1 eV, so beside a steep edge they take in its tail.", "The rest of the states lies in shells that aren't named, such as most elements' outer s, or in no orbital, as between the atoms. Most metals' empty p shells aren't projected on, so their neighbours' counts and shares take in part of that weight.", "The d shell of Sc is wide enough to take in part of the neighbours' states, so its weight in the filled states and at the Fermi level can be too high."], "structure": {"cell": {"a": 7.486, "b": 8.08, "c": 13.986}, "sites": [["Sc", "8f", 0.25, 0.25, 0.25], ["Sc", "8g", 0.2406, 0, 0], ["Ag", "8i", 0, 0, 0.334], ["Si", "8i", 0, 0, 0.1638], ["Si", "16m", 0, 0.2464, 0.0818]], "relaxed_in": "r²SCAN", "starting_structure": "a calculated one from the Alexandria database"}, "values": {"filled_shells": {"Sc 3d": {"electrons_per_atom": 2.0, "centre_eV": -2.18, "lower_mark_eV": -6.9, "upper_mark_eV": -0.3}, "Ag 4d": {"electrons_per_atom": 9.7, "centre_eV": -6.54, "lower_mark_eV": -7.6, "upper_mark_eV": -5.0}, "Si 3p": {"electrons_per_atom": 3.2, "centre_eV": -4.12, "lower_mark_eV": -8.3, "upper_mark_eV": -1.4}}, "states_at_the_fermi_level_per_eV_per_atom": 0.31, "mean_states_per_eV_per_atom_in_ranges_from_the_fermi_level": {"−1.5 to 0 eV": 0.35, "−0.3 to 0 eV": 0.31, "0 to 0.3 eV": 0.4, "0 to 1.5 eV": 0.51}, "shares_at_the_fermi_level_percent": {"Sc 3d": 69, "Si 3p": 16, "Ag 4d": 2, "the rest": 13}, "states_at_the_fermi_level_per_eV_per_atom_of_its_element": {"Sc 3d": 0.63, "Ag 4d": 0.044, "Si 3p": 0.096}}, "ground_state": {"method": "r²SCAN", "program": "our DFT code", "energy_above_hull_meV_per_atom": 96, "magnetic_order": "none"}, "notes_on_the_results": {"notes": ["Within 1.5 eV of the Fermi level the density of states, per eV and atom and averaged over about 0.1 eV, is highest (0.79) at +1.15 eV. Within 1.5 eV of the Fermi level it is lowest (0.23) at −1.05 eV."]}, "run_times": {"this_property": ["Our DFT code, r²SCAN single point with density of states (12 atoms, 7×7×7 k-mesh, 13×13×13 k-mesh for the density of states): 46 s on 16 vCPUs (Intel Xeon)."]}}